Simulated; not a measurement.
{"formula": "Y3NiRu", "space_group": "Pmmn", "property": "relaxed structure and formation energy", "method": {"name": "r²SCAN", "program": "dft", "known_error": "On alloys and other crystals with few anions or none in our tests, it missed measured formation enthalpies by 0.05 eV per atom and volumes by 1.5% on average. Its competing phases and elements may have used any of our builds. Put on one zero, their energies agreed within 0.13 meV per atom in nine of ten, but about one magnetic run in fifty ended in another state."}, "notes": ["A learned potential took the relaxation's first steps, and DFT finished it. No distortion of lower symmetry was looked for, except any that an order of spins or orbitals brings, so the crystal may be unstable against one.", "The hull is built from a list of measured and predicted phases of these elements, in the same method. Most of those were relaxed by a learned potential and then loosely by DFT, which in a few left the potential's cell as it was.", "In our tests the cohesive energies of 22 transition metals missed by 0.4 eV per atom on average, and a compound carries its elements' errors in proportion.", "The states at the Fermi level are averaged over about 0.1 eV.", "A label such as Y1 counts that element's sites, in the structure's order.", "The formation energy is relative to hcp Y (ferromagnetic in r²SCAN, unlike the real metal; the moments lower that metal by about 40 meV per Y atom), ferromagnetic fcc Ni and hcp Ru.", "Our list of phases has no other structure of this formula, so none was compared."], "values": {"formation_energy_eV_per_atom": -0.276, "energy_above_hull_meV_per_atom": 70, "cohesive_energy_eV_per_atom": 4.94, "band_gap_eV": 0.0, "states_at_fermi_level_per_eV_per_atom": 0.78, "unenhanced_sommerfeld_coefficient_mJ_per_K2_per_mol_of_atoms": 1.83, "density_g_per_cm3": 6.21, "volume_Å3_per_atom": 22.8, "magnetic_order": "none", "dimensions_of_bonding": 3, "is_polar": false, "nearest_neighbours_Å": {"Ni–Ru": 2.44, "Y–Ni": 2.73, "Y–Ru": 2.8}, "neighbours": {"Y1": "2 Ni at 2.73 Å, 2 Ru at 2.80 Å and 8 Y (4 at 3.44, 2 at 3.48 and 2 at 3.56 Å)", "Y2": "3 Ru (2 at 2.95 and 1 at 3.29 Å), 3 Ni (2 at 3.03 and 1 at 3.30 Å) and 7 Y at 3.44 to 3.73 Å", "Ni": "1 Ru at 2.44 Å and 8 Y (2 at 2.73, 4 at 3.03 and 2 at 3.30 Å)", "Ru": "1 Ni at 2.44 Å and 8 Y (2 at 2.80, 4 at 2.95 and 2 at 3.29 Å)"}, "lowest_mixture_of_other_formulas": [{"formula": "YNi", "space_group": "Pnma", "share_of_atoms": 0.4, "formation_energy_eV_per_atom": -0.374, "structure_is_from": "the Materials Project"}, {"formula": "Y7Ru3", "space_group": "Pnma", "share_of_atoms": 0.4, "formation_energy_eV_per_atom": -0.326, "structure_is_by_analogy": true}, {"formula": "Y3Ru2", "space_group": "I4/mmm", "share_of_atoms": 0.2, "formation_energy_eV_per_atom": -0.331, "structure_is_by_analogy": true}], "energy_above_that_mixture_meV_per_atom": 70}, "structure": {"origin_choice": 2, "cell": {"a": 4.156, "b": 9.003, "c": 6.093}, "sites": [["Y", "2a", 0.25, 0.25, 0.2483], ["Y", "4e", 0.25, 0.0543, 0.7413], ["Ni", "2b", 0.25, 0.75, 0.0425], ["Ru", "2b", 0.25, 0.75, 0.4435]], "relaxed_in": "r²SCAN", "before_relaxation": {"source": "a calculated one from the Alexandria database", "space_group": "Pmmn", "origin_choice": 2, "cell": {"a": 4.203, "b": 8.966, "c": 6.111}, "sites": [["Y", "2a", 0.25, 0.25, 0.2442], ["Y", "4e", 0.25, 0.054, 0.7393], ["Ni", "2b", 0.25, 0.75, 0.0429], ["Ru", "2b", 0.25, 0.75, 0.4509]]}}, "notes_on_the_results": {"notes": ["No lower state came from starting with parallel or opposed spins."]}, "run_times": {"relaxation_and_ground_state": ["The learned potential PET-OMat, first guess at the structure, which DFT may not use (10 atoms): 12 s on 4 vCPUs (AMD EPYC).", "r²SCAN single point, 18 runs (10 atoms): from 7 s (144 k-points, light settings) to 42 s (140 k-points, spin-polarised, light settings) on 4 vCPUs (AMD EPYC), summing to 7.7 min.", "r²SCAN single point, 4 runs (spin-polarised, light settings): from 10 s (10 atoms, 140 k-points) to 23 s (20 atoms, 72 k-points) on 16 vCPUs (AMD EPYC), summing to 66 s.", "r²SCAN relaxation (10 atoms, 180 k-points, 6 steps): 13 s on 16 vCPUs (AMD EPYC).", "r²SCAN single point with band energies (10 atoms, 210 k-points, bands at 192 k-points): 7 s on 16 vCPUs (AMD EPYC).", "Together these used 55 vCPU-minutes."]}}